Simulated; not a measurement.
{"material": "amorphous Ti₀.₆Er₀.₄O₁.₈ on GaN", "family": "amorphous insulators on GaN and silicon carbide", "design": {"channel": "GaN", "host": "Ti", "guest": "Er", "share": 0.4, "nitrogen": 0}, "what": "one periodic stack of amorphous Ti₀.₆Er₀.₄O₁.₈ and GaN(0001), with two interfaces", "formula": "Er16Ga120Ti24H18N120O81", "method": "Quenched from the melt with the learned potential PET-MAD, and partly relaxed in r²SCAN (our DFT code) with the channel's inner planes held. The barriers use this stack's line-up, HSE06 edges for the channel, and dielectric-dependent PBE0 edges for the vibrating glass. The channel is two mirrored halves, whose backs are capped with hydrogen and face each other across a gap.", "check_against_measurements": {"summary": "Barriers for holes were compared with 18 photoemission values from three groups, mostly of simple oxides on GaN. A change of insulator within one group's values was 0.63 eV off, against 1.03 eV for predicting no change, but among the metal oxides alone it was hardly better than predicting no change. Barriers for electrons failed the same check (1.6 eV off, no better than no change), and oxynitrides, the interface's own dipole and the other properties are unchecked.", "properties": {"barrier for holes": {"bar": "missed, with an error in a change of 0.63 eV, where 0.5 was allowed and predicting no change gives 1.03", "least_change_taken_as_resolved": "0.65 eV"}}, "failed": {"barrier for electrons": "an error in a change of 1.63 eV, against a bar of 0.50 and 1.60 for predicting no change"}}, "caveats": ["The learned potential treated Er as Y. DFT has Er with its 4f shell in the core, so the edges leave out any 4f levels.", "The hybrid's gaps of these glasses can miss those of real films by about 2 eV either way. Silica's is 9.9 eV against a measured 8.9 (Afanas'ev and Stesmans, 2000), and MgO's barriers on GaN are 2.3 eV for holes and 0.1 for electrons, against a measured 1.2 and 2.8 (Supardan and colleagues, 2019)."], "caution": "Some of these results are doubtful; see the notes after them.", "against_photoemission": "This very pair wasn't compared. In the check's TiO₂ on GaN, the insulator's conduction edge over the channel's valence edge is 0.53 eV above one group's measured value, and the barrier for holes is 0.34 eV above one group's measured value. This design may miss by another amount.", "quench_ps": 14.1, "barriers_ev": {"electrons": 1.301, "holes": 0.664}, "r2scan_gap_at_one_k_point_ev": 1.838, "largest_force_left_ev_angstrom": 0.417, "structure_from_learned_potential": {"lattice_angstrom": [[9.567, 5.524, 0.0], [-9.567, 5.524, 0.0], [0.0, 0.0, 46.593]], "sites_fractional": [["Ga", 0.9937, 0.4961, 0.6007], ["Ga", 0.1592, 0.8295, 0.601], ["Ga", 0.9967, 0.997, 0.6], ["Ga", 0.162, 0.3313, 0.6027], ["Ga", 0.3272, 0.6628, 0.6038], ["Ga", 0.3318, 0.1646, 0.6034], ["Ga", 0.495, 0.4994, 0.6039], ["Ga", 0.6624, 0.8333, 0.6013], ["Ga", 0.4941, 0.9948, 0.6007], ["Ga", 0.6604, 0.3301, 0.6039], ["Ga", 0.8257, 0.6687, 0.6026], ["Ga", 0.834, 0.1647, 0.6028], ["N", 0.1625, 0.664, 0.5884], ["N", 0.3284, 0.9981, 0.5879], ["N", 0.1663, 0.1658, 0.589], ["N", 0.3277, 0.498, 0.589], ["N", 0.4929, 0.8275, 0.5884], ["N", 0.4967, 0.3311, 0.5891], ["N", 0.6599, 0.6653, 0.5882], ["N", 0.8302, 0.9993, 0.5876], ["N", 0.6644, 0.1641, 0.5896], ["N", 0.8261, 0.4992, 0.5896], ["N", 0.9942, 0.8299, 0.5875], ["N", 0.996, 0.3308, 0.5877], ["Ga", 0.167, 0.6664, 0.5465], ["Ga", 0.3327, 0.0004, 0.5464], ["Ga", 0.1676, 0.1672, 0.5468], ["Ga", 0.333, 0.5, 0.5471], ["Ga", 0.4987, 0.8319, 0.5465], ["Ga", 0.4997, 0.3332, 0.5472], ["Ga", 0.6655, 0.6661, 0.5466], ["Ga", 0.8326, 0.0002, 0.5461], ["Ga", 0.667, 0.1669, 0.547], ["Ga", 0.8319, 0.4999, 0.547], ["Ga", 0.9991, 0.8325, 0.546], ["Ga", 0.9997, 0.3327, 0.5463], ["N", 0.0, 0.5, 0.5327], ["N", 0.1667, 0.8333, 0.5327], ["N", 0.0, 0.0, 0.5327], ["N", 0.1667, 0.3333, 0.5327], ["N", 0.3333, 0.6667, 0.5327], ["N", 0.3333, 0.1667, 0.5327], ["N", 0.5, 0.5, 0.5327], ["N", 0.6667, 0.8333, 0.5327], ["N", 0.5, 0.0, 0.5327], ["N", 0.6667, 0.3333, 0.5327], ["N", 0.8333, 0.6667, 0.5327], ["N", 0.8333, 0.1667, 0.5327], ["Ga", 0.0, 0.5, 0.4907], ["Ga", 0.1667, 0.8333, 0.4907], ["Ga", 0.0, 0.0, 0.4907], ["Ga", 0.1667, 0.3333, 0.4907], ["Ga", 0.3333, 0.6667, 0.4907], ["Ga", 0.3333, 0.1667, 0.4907], ["Ga", 0.5, 0.5, 0.4907], ["Ga", 0.6667, 0.8333, 0.4907], ["Ga", 0.5, 0.0, 0.4907], ["Ga", 0.6667, 0.3333, 0.4907], ["Ga", 0.8333, 0.6667, 0.4907], ["Ga", 0.8333, 0.1667, 0.4907], ["N", 0.1667, 0.6667, 0.477], ["N", 0.3333, 1.0, 0.477], ["N", 0.1667, 0.1667, 0.477], ["N", 0.3333, 0.5, 0.477], ["N", 0.5, 0.8333, 0.477], ["N", 0.5, 0.3333, 0.477], ["N", 0.6667, 0.6667, 0.477], ["N", 0.8333, 1.0, 0.477], ["N", 0.6667, 0.1667, 0.477], ["N", 0.8333, 0.5, 0.477], ["N", 0.0, 0.8333, 0.477], ["N", 1.0, 0.3333, 0.477], ["Ga", 0.1667, 0.6667, 0.435], ["Ga", 0.3333, 1.0, 0.435], ["Ga", 0.1667, 0.1667, 0.435], ["Ga", 0.3333, 0.5, 0.435], ["Ga", 0.5, 0.8333, 0.435], ["Ga", 0.5, 0.3333, 0.435], ["Ga", 0.6667, 0.6667, 0.435], ["Ga", 0.8333, 1.0, 0.435], ["Ga", 0.6667, 0.1667, 0.435], ["Ga", 0.8333, 0.5, 0.435], ["Ga", 0.0, 0.8333, 0.435], ["Ga", 1.0, 0.3333, 0.435], ["N", 0.0, 0.5, 0.4212], ["N", 0.1667, 0.8333, 0.4212], ["N", 0.0, 0.0, 0.4212], ["N", 0.1667, 0.3333, 0.4212], ["N", 0.3333, 0.6667, 0.4212], ["N", 0.3333, 0.1667, 0.4212], ["N", 0.5, 0.5, 0.4212], ["N", 0.6667, 0.8333, 0.4212], ["N", 0.5, 0.0, 0.4212], ["N", 0.6667, 0.3333, 0.4212], ["N", 0.8333, 0.6667, 0.4212], ["N", 0.8333, 0.1667, 0.4212], ["Ga", 0.0, 0.5, 0.3792], ["Ga", 0.1667, 0.8333, 0.3792], ["Ga", 0.0, 0.0, 0.3792], ["Ga", 0.1667, 0.3333, 0.3792], ["Ga", 0.3333, 0.6667, 0.3792], ["Ga", 0.3333, 0.1667, 0.3792], ["Ga", 0.5, 0.5, 0.3792], ["Ga", 0.6667, 0.8333, 0.3792], ["Ga", 0.5, 0.0, 0.3792], ["Ga", 0.6667, 0.3333, 0.3792], ["Ga", 0.8333, 0.6667, 0.3792], ["Ga", 0.8333, 0.1667, 0.3792], ["N", 0.1667, 0.6667, 0.3655], ["N", 0.3333, 1.0, 0.3655], ["N", 0.1667, 0.1667, 0.3655], ["N", 0.3333, 0.5, 0.3655], ["N", 0.5, 0.8333, 0.3655], ["N", 0.5, 0.3333, 0.3655], ["N", 0.6667, 0.6667, 0.3655], ["N", 0.8333, 1.0, 0.3655], ["N", 0.6667, 0.1667, 0.3655], ["N", 0.8333, 0.5, 0.3655], ["N", 0.0, 0.8333, 0.3655], ["N", 1.0, 0.3333, 0.3655], ["H", 0.3333, 1.0, 0.3436], ["H", 0.1667, 0.1667, 0.3436], ["H", 0.3333, 0.5, 0.3436], ["H", 0.5, 0.8333, 0.3436], ["H", 0.6667, 0.6667, 0.3436], ["H", 0.6667, 0.1667, 0.3436], ["H", 0.8333, 0.5, 0.3436], ["H", 0.0, 0.8333, 0.3436], ["H", 1.0, 0.3333, 0.3436], ["Ga", 0.0017, 0.5057, 0.0015], ["Ga", 0.1735, 0.8411, 0.9992], ["Ga", 0.0053, 0.0119, 0.0013], ["Ga", 0.1721, 0.3432, 0.0018], ["Ga", 0.3389, 0.6726, 0.0031], ["Ga", 0.3331, 0.1709, 0.9998], ["Ga", 0.5045, 0.5066, 0.0002], ["Ga", 0.673, 0.8416, 0.0015], ["Ga", 0.5036, 0.0072, 0.9979], ["Ga", 0.6694, 0.3417, 0.9998], ["Ga", 0.838, 0.6735, 0.9988], ["Ga", 0.8374, 0.1744, 0.002], ["N", 0.1706, 0.6741, 0.0145], ["N", 0.3385, 0.0061, 0.013], ["N", 0.1713, 0.1756, 0.0149], ["N", 0.3399, 0.5065, 0.0149], ["N", 0.5051, 0.8425, 0.0136], ["N", 0.4997, 0.3372, 0.0133], ["N", 0.6716, 0.6733, 0.0137], ["N", 0.8382, 0.0076, 0.0153], ["N", 0.6667, 0.1736, 0.0135], ["N", 0.836, 0.5075, 0.014], ["N", 0.0055, 0.8408, 0.0121], ["N", 0.0044, 0.3405, 0.0143], ["Ga", 0.1669, 0.6679, 0.0561], ["Ga", 0.3344, 0.0007, 0.0553], ["Ga", 0.1676, 0.1677, 0.0562], ["Ga", 0.3346, 0.5004, 0.0565], ["Ga", 0.5012, 0.8355, 0.0558], ["Ga", 0.4997, 0.3335, 0.0554], ["Ga", 0.6675, 0.6673, 0.0557], ["Ga", 0.8342, 0.0009, 0.0565], ["Ga", 0.6658, 0.1673, 0.0555], ["Ga", 0.8333, 0.5009, 0.0558], ["Ga", 0.0008, 0.8339, 0.0551], ["Ga", 0.0006, 0.3342, 0.0562], ["N", 0.0, 0.5, 0.0695], ["N", 0.1667, 0.8333, 0.0695], ["N", 0.0, 0.0, 0.0695], ["N", 0.1667, 0.3333, 0.0695], ["N", 0.3333, 0.6667, 0.0695], ["N", 0.3333, 0.1667, 0.0695], ["N", 0.5, 0.5, 0.0695], ["N", 0.6667, 0.8333, 0.0695], ["N", 0.5, 0.0, 0.0695], ["N", 0.6667, 0.3333, 0.0695], ["N", 0.8333, 0.6667, 0.0695], ["N", 0.8333, 0.1667, 0.0695], ["Ga", 0.0, 0.5, 0.1115], ["Ga", 0.1667, 0.8333, 0.1115], ["Ga", 0.0, 0.0, 0.1115], ["Ga", 0.1667, 0.3333, 0.1115], ["Ga", 0.3333, 0.6667, 0.1115], ["Ga", 0.3333, 0.1667, 0.1115], ["Ga", 0.5, 0.5, 0.1115], ["Ga", 0.6667, 0.8333, 0.1115], ["Ga", 0.5, 0.0, 0.1115], ["Ga", 0.6667, 0.3333, 0.1115], ["Ga", 0.8333, 0.6667, 0.1115], ["Ga", 0.8333, 0.1667, 0.1115], ["N", 0.1667, 0.6667, 0.1252], ["N", 0.3333, 1.0, 0.1252], ["N", 0.1667, 0.1667, 0.1252], ["N", 0.3333, 0.5, 0.1252], ["N", 0.5, 0.8333, 0.1252], ["N", 0.5, 0.3333, 0.1252], ["N", 0.6667, 0.6667, 0.1252], ["N", 0.8333, 1.0, 0.1252], ["N", 0.6667, 0.1667, 0.1252], ["N", 0.8333, 0.5, 0.1252], ["N", 0.0, 0.8333, 0.1252], ["N", 1.0, 0.3333, 0.1252], ["Ga", 0.1667, 0.6667, 0.1672], ["Ga", 0.3333, 1.0, 0.1672], ["Ga", 0.1667, 0.1667, 0.1672], ["Ga", 0.3333, 0.5, 0.1672], ["Ga", 0.5, 0.8333, 0.1672], ["Ga", 0.5, 0.3333, 0.1672], ["Ga", 0.6667, 0.6667, 0.1672], ["Ga", 0.8333, 1.0, 0.1672], ["Ga", 0.6667, 0.1667, 0.1672], ["Ga", 0.8333, 0.5, 0.1672], ["Ga", 0.0, 0.8333, 0.1672], ["Ga", 1.0, 0.3333, 0.1672], ["N", 0.0, 0.5, 0.181], ["N", 0.1667, 0.8333, 0.181], ["N", 0.0, 0.0, 0.181], ["N", 0.1667, 0.3333, 0.181], ["N", 0.3333, 0.6667, 0.181], ["N", 0.3333, 0.1667, 0.181], ["N", 0.5, 0.5, 0.181], ["N", 0.6667, 0.8333, 0.181], ["N", 0.5, 0.0, 0.181], ["N", 0.6667, 0.3333, 0.181], ["N", 0.8333, 0.6667, 0.181], ["N", 0.8333, 0.1667, 0.181], ["Ga", 0.0, 0.5, 0.223], ["Ga", 0.1667, 0.8333, 0.223], ["Ga", 0.0, 0.0, 0.223], ["Ga", 0.1667, 0.3333, 0.223], ["Ga", 0.3333, 0.6667, 0.223], ["Ga", 0.3333, 0.1667, 0.223], ["Ga", 0.5, 0.5, 0.223], ["Ga", 0.6667, 0.8333, 0.223], ["Ga", 0.5, 0.0, 0.223], ["Ga", 0.6667, 0.3333, 0.223], ["Ga", 0.8333, 0.6667, 0.223], ["Ga", 0.8333, 0.1667, 0.223], ["N", 0.1667, 0.6667, 0.2367], ["N", 0.3333, 1.0, 0.2367], ["N", 0.1667, 0.1667, 0.2367], ["N", 0.3333, 0.5, 0.2367], ["N", 0.5, 0.8333, 0.2367], ["N", 0.5, 0.3333, 0.2367], ["N", 0.6667, 0.6667, 0.2367], ["N", 0.8333, 1.0, 0.2367], ["N", 0.6667, 0.1667, 0.2367], ["N", 0.8333, 0.5, 0.2367], ["N", 0.0, 0.8333, 0.2367], ["N", 1.0, 0.3333, 0.2367], ["H", 0.3333, 1.0, 0.2586], ["H", 0.1667, 0.1667, 0.2586], ["H", 0.3333, 0.5, 0.2586], ["H", 0.5, 0.8333, 0.2586], ["H", 0.6667, 0.6667, 0.2586], ["H", 0.6667, 0.1667, 0.2586], ["H", 0.8333, 0.5, 0.2586], ["H", 0.0, 0.8333, 0.2586], ["H", 1.0, 0.3333, 0.2586], ["Ti", 0.1072, 0.8592, 0.8786], ["Ti", 0.0257, 0.1448, 0.6631], ["Er", 0.9118, 0.7546, 0.7608], ["O", 0.1991, 0.357, 0.9618], ["O", 0.2155, 0.6144, 0.9133], ["Er", 0.4706, 0.3415, 0.6715], ["Ti", 0.2249, 0.4353, 0.7807], ["O", 0.0652, 0.6692, 0.8705], ["Er", 0.883, 0.5727, 0.673], ["O", 0.8917, 0.7418, 0.8698], ["O", 0.158, 0.4057, 0.6921], ["O", 0.2806, 0.827, 0.7688], ["O", 0.6794, 0.4833, 0.6959], ["O", 0.6165, 0.6115, 0.8502], ["Ti", 0.9633, 0.4669, 0.7691], ["O", 0.0202, 0.5316, 0.9625], ["O", 0.1357, 0.1229, 0.6898], ["O", 0.8813, 0.7732, 0.6947], ["O", 0.5129, 0.1636, 0.8919], ["O", 0.8757, 0.0057, 0.6859], ["O", 0.8263, 0.6845, 0.9584], ["Ti", 0.9495, 0.9219, 0.8246], ["O", 0.8298, 0.4719, 0.7933], ["O", 0.5225, 0.8311, 0.8356], ["O", 0.4637, 0.966, 0.6401], ["O", 0.3499, 0.6251, 0.7925], ["O", 0.2564, 0.6377, 0.8434], ["O", 0.6941, 0.0813, 0.8582], ["O", 0.6964, 0.3776, 0.8467], ["O", 0.483, 0.4841, 0.642], ["O", 0.2722, 0.3561, 0.751], ["Ti", 0.3721, 0.0106, 0.7838], ["Ti", 0.1426, 0.5175, 0.6626], ["O", 0.3415, 0.146, 0.6439], ["Ti", 0.735, 0.2175, 0.6642], ["O", 0.533, 0.0853, 0.7655], ["Ti", 0.1719, 0.2022, 0.9426], ["Ti", 0.2828, 0.4959, 0.7195], ["O", 0.6773, 0.7139, 0.9107], ["Er", 0.9078, 0.1679, 0.8769], ["O", 0.0522, 0.0713, 0.8022], ["Ti", 0.695, 0.028, 0.945], ["O", 0.3071, 0.6496, 0.6445], ["O", 0.846, 0.1679, 0.6432], ["O", 0.1562, 0.837, 0.6405], ["Er", 0.6643, 0.2612, 0.7982], ["O", 0.7007, 0.6604, 0.747], ["Er", 0.8975, 0.5788, 0.8353], ["O", 0.3282, 0.6561, 0.9634], ["O", 0.9951, 0.395, 0.8711], ["O", 0.7834, 0.022, 0.9134], ["Er", 0.4599, 0.9956, 0.8552], ["O", 0.9743, 0.6018, 0.7451], ["O", 0.9789, 0.9943, 0.6396], ["Er", 0.3688, 0.5317, 0.9295], ["Er", 0.198, 0.7424, 0.7251], ["Er", 0.4184, 0.5841, 0.8349], ["O", 0.4466, 0.4711, 0.7122], ["Er", 0.9012, 0.1119, 0.7757], ["O", 0.6563, 0.3149, 0.6444], ["Ti", 0.1777, 0.6631, 0.9478], ["O", 0.1212, 0.9733, 0.8488], ["O", 0.5226, 0.5288, 0.9599], ["O", 0.8253, 0.2899, 0.7566], ["O", 0.0856, 0.9308, 0.9123], ["O", 0.3293, 0.902, 0.6905], ["Er", 0.4975, 0.835, 0.6748], ["Ti", 0.2547, 0.7178, 0.8036], ["Ti", 0.6721, 0.5238, 0.9412], ["O", 0.1307, 0.3162, 0.6419], ["O", 0.6233, 0.0846, 0.6897], ["Ti", 0.2405, 0.298, 0.8816], ["O", 0.0738, 0.5973, 0.803], ["Ti", 0.4007, 0.28, 0.7456], ["O", 0.3024, 0.1265, 0.773], ["O", 0.077, 0.1957, 0.9094], ["O", 0.1711, 0.5246, 0.7485], ["Ti", 0.6981, 0.9638, 0.8291], ["O", 0.8207, 0.1773, 0.9631], ["O", 0.6706, 0.389, 0.9618], ["O", 0.1115, 0.2171, 0.8543], ["O", 0.6481, 0.457, 0.9044], ["O", 0.6378, 0.7508, 0.6895], ["O", 0.3634, 0.6778, 0.709], ["O", 0.9278, 0.9752, 0.7439], ["O", 0.0413, 0.337, 0.7887], ["Ti", 0.007, 0.9606, 0.7113], ["O", 0.0162, 0.0476, 0.9623], ["Ti", 0.7321, 0.7431, 0.8731], ["O", 0.3321, 0.3168, 0.9189], ["Er", 0.876, 0.8825, 0.9323], ["O", 0.7936, 0.9067, 0.8029], ["O", 0.7388, 0.1077, 0.8036], ["Ti", 0.6395, 0.6128, 0.712], ["O", 0.5676, 0.3444, 0.7607], ["O", 0.5173, 0.0139, 0.9564], ["O", 0.3884, 0.2939, 0.8622], ["O", 0.0949, 0.8795, 0.7296], ["O", 0.988, 0.4861, 0.6404], ["Er", 0.2645, 0.1796, 0.8213], ["Ti", 0.3122, 0.9686, 0.657], ["O", 0.8218, 0.6936, 0.6419], ["Ti", 0.7979, 0.8346, 0.6637], ["O", 0.9348, 0.7651, 0.8087], ["Er", 0.3533, 0.0316, 0.9285], ["O", 0.8265, 0.935, 0.8565], ["O", 0.3036, 0.4872, 0.8809], ["O", 0.2076, 0.8372, 0.959], ["O", 0.2908, 0.9065, 0.8883], ["O", 0.8216, 0.3467, 0.6909], ["O", 0.3135, 0.3891, 0.8096], ["O", 0.0925, 0.6124, 0.6868], ["O", 0.2987, 0.1448, 0.9605], ["O", 0.6981, 0.8808, 0.9626], ["Er", 0.6503, 0.2412, 0.7257], ["O", 0.3079, 0.8888, 0.8199], ["Ti", 0.1473, 0.5593, 0.8747], ["Ti", 0.5689, 0.3322, 0.875], ["O", 0.4353, 0.2117, 0.7138], ["O", 0.4564, 0.1402, 0.8194], ["O", 0.6654, 0.85, 0.6407]]}, "structure_after_r2scan": {"lattice_angstrom": [[9.567, 5.524, 0.0], [-9.567, 5.524, 0.0], [0.0, 0.0, 46.593]], "sites_fractional": [["Ga", 0.9988, 0.4949, 0.6014], ["Ga", 0.1613, 0.8279, 0.6008], ["Ga", 0.9977, 0.9925, 0.5993], ["Ga", 0.1652, 0.3237, 0.6026], ["Ga", 0.329, 0.662, 0.6037], ["Ga", 0.3331, 0.1622, 0.6037], ["Ga", 0.4949, 0.4932, 0.6058], ["Ga", 0.6619, 0.8293, 0.6013], ["Ga", 0.4944, 0.9924, 0.6007], ["Ga", 0.6657, 0.3293, 0.6038], ["Ga", 0.8266, 0.6638, 0.6028], ["Ga", 0.8342, 0.1611, 0.6022], ["N", 0.1648, 0.6625, 0.5883], ["N", 0.3302, 0.9969, 0.5879], ["N", 0.1674, 0.16, 0.5879], ["N", 0.3286, 0.4949, 0.5899], ["N", 0.4942, 0.8263, 0.5881], ["N", 0.4998, 0.3283, 0.5897], ["N", 0.6592, 0.6602, 0.5888], ["N", 0.8302, 0.9956, 0.5875], ["N", 0.666, 0.1614, 0.5896], ["N", 0.8314, 0.4974, 0.5894], ["N", 0.9942, 0.8249, 0.5875], ["N", 0.9994, 0.3272, 0.5886], ["Ga", 0.1671, 0.6662, 0.5466], ["Ga", 0.3329, 0.0004, 0.5464], ["Ga", 0.1679, 0.1665, 0.5464], ["Ga", 0.3334, 0.4997, 0.5476], ["Ga", 0.4987, 0.8318, 0.5464], ["Ga", 0.5001, 0.333, 0.5476], ["Ga", 0.6652, 0.6651, 0.5471], ["Ga", 0.8325, 0.9996, 0.546], ["Ga", 0.6668, 0.1665, 0.547], ["Ga", 0.8327, 0.4999, 0.5471], ["Ga", 0.999, 0.8316, 0.546], ["Ga", 0.0005, 0.3326, 0.5466], ["N", 0.0, 0.5, 0.5327], ["N", 0.1667, 0.8333, 0.5327], ["N", 0.0, 0.0, 0.5327], ["N", 0.1667, 0.3333, 0.5327], ["N", 0.3333, 0.6667, 0.5327], ["N", 0.3333, 0.1667, 0.5327], ["N", 0.5, 0.5, 0.5327], ["N", 0.6667, 0.8333, 0.5327], ["N", 0.5, 0.0, 0.5327], ["N", 0.6667, 0.3333, 0.5327], ["N", 0.8333, 0.6667, 0.5327], ["N", 0.8333, 0.1667, 0.5327], ["Ga", 0.0, 0.5, 0.4907], ["Ga", 0.1667, 0.8333, 0.4907], ["Ga", 0.0, 0.0, 0.4907], ["Ga", 0.1667, 0.3333, 0.4907], ["Ga", 0.3333, 0.6667, 0.4907], ["Ga", 0.3333, 0.1667, 0.4907], ["Ga", 0.5, 0.5, 0.4907], ["Ga", 0.6667, 0.8333, 0.4907], ["Ga", 0.5, 0.0, 0.4907], ["Ga", 0.6667, 0.3333, 0.4907], ["Ga", 0.8333, 0.6667, 0.4907], ["Ga", 0.8333, 0.1667, 0.4907], ["N", 0.1667, 0.6667, 0.477], ["N", 0.3333, 1.0, 0.477], ["N", 0.1667, 0.1667, 0.477], ["N", 0.3333, 0.5, 0.477], ["N", 0.5, 0.8333, 0.477], ["N", 0.5, 0.3333, 0.477], ["N", 0.6667, 0.6667, 0.477], ["N", 0.8333, 1.0, 0.477], ["N", 0.6667, 0.1667, 0.477], ["N", 0.8333, 0.5, 0.477], ["N", 0.0, 0.8333, 0.477], ["N", 1.0, 0.3333, 0.477], ["Ga", 0.1667, 0.6667, 0.435], ["Ga", 0.3333, 1.0, 0.435], ["Ga", 0.1667, 0.1667, 0.435], ["Ga", 0.3333, 0.5, 0.435], ["Ga", 0.5, 0.8333, 0.435], ["Ga", 0.5, 0.3333, 0.435], ["Ga", 0.6667, 0.6667, 0.435], ["Ga", 0.8333, 1.0, 0.435], ["Ga", 0.6667, 0.1667, 0.435], ["Ga", 0.8333, 0.5, 0.435], ["Ga", 0.0, 0.8333, 0.435], ["Ga", 1.0, 0.3333, 0.435], ["N", 0.0, 0.5, 0.4212], ["N", 0.1667, 0.8333, 0.4212], ["N", 0.0, 0.0, 0.4212], ["N", 0.1667, 0.3333, 0.4212], ["N", 0.3333, 0.6667, 0.4212], ["N", 0.3333, 0.1667, 0.4212], ["N", 0.5, 0.5, 0.4212], ["N", 0.6667, 0.8333, 0.4212], ["N", 0.5, 0.0, 0.4212], ["N", 0.6667, 0.3333, 0.4212], ["N", 0.8333, 0.6667, 0.4212], ["N", 0.8333, 0.1667, 0.4212], ["Ga", 0.0, 0.5, 0.3792], ["Ga", 0.1667, 0.8333, 0.3792], ["Ga", 0.0, 0.0, 0.3792], ["Ga", 0.1667, 0.3333, 0.3792], ["Ga", 0.3333, 0.6667, 0.3792], ["Ga", 0.3333, 0.1667, 0.3792], ["Ga", 0.5, 0.5, 0.3792], ["Ga", 0.6667, 0.8333, 0.3792], ["Ga", 0.5, 0.0, 0.3792], ["Ga", 0.6667, 0.3333, 0.3792], ["Ga", 0.8333, 0.6667, 0.3792], ["Ga", 0.8333, 0.1667, 0.3792], ["N", 0.1667, 0.6667, 0.3655], ["N", 0.3333, 1.0, 0.3655], ["N", 0.1667, 0.1667, 0.3655], ["N", 0.3333, 0.5, 0.3655], ["N", 0.5, 0.8333, 0.3655], ["N", 0.5, 0.3333, 0.3655], ["N", 0.6667, 0.6667, 0.3655], ["N", 0.8333, 1.0, 0.3655], ["N", 0.6667, 0.1667, 0.3655], ["N", 0.8333, 0.5, 0.3655], ["N", 0.0, 0.8333, 0.3655], ["N", 1.0, 0.3333, 0.3655], ["H", 0.3333, 1.0, 0.3436], ["H", 0.1667, 0.1667, 0.3436], ["H", 0.3333, 0.5, 0.3436], ["H", 0.5, 0.8333, 0.3436], ["H", 0.6667, 0.6667, 0.3436], ["H", 0.6667, 0.1667, 0.3436], ["H", 0.8333, 0.5, 0.3436], ["H", 0.0, 0.8333, 0.3436], ["H", 1.0, 0.3333, 0.3436], ["Ga", 0.001, 0.5048, 0.0011], ["Ga", 0.1732, 0.8395, 0.9982], ["Ga", 0.0038, 0.0076, 0.0013], ["Ga", 0.1708, 0.3409, 0.001], ["Ga", 0.3375, 0.6705, 0.002], ["Ga", 0.3323, 0.168, 0.9988], ["Ga", 0.5033, 0.5049, 0.999], ["Ga", 0.6714, 0.8393, 0.0017], ["Ga", 0.5032, 0.0058, 0.998], ["Ga", 0.6686, 0.3412, 0.9988], ["Ga", 0.8358, 0.6707, 0.9985], ["Ga", 0.837, 0.1729, 0.0017], ["N", 0.1703, 0.673, 0.0141], ["N", 0.3378, 0.0044, 0.0127], ["N", 0.171, 0.1737, 0.0143], ["N", 0.3387, 0.5046, 0.0143], ["N", 0.5033, 0.8404, 0.0135], ["N", 0.4984, 0.3356, 0.0127], ["N", 0.6695, 0.6706, 0.0136], ["N", 0.8374, 0.006, 0.0152], ["N", 0.6668, 0.173, 0.0131], ["N", 0.835, 0.5055, 0.0137], ["N", 0.0049, 0.8374, 0.0122], ["N", 0.004, 0.3396, 0.014], ["Ga", 0.167, 0.668, 0.0558], ["Ga", 0.3341, 0.0005, 0.0551], ["Ga", 0.1678, 0.1677, 0.0559], ["Ga", 0.3345, 0.5003, 0.056], ["Ga", 0.5005, 0.835, 0.0556], ["Ga", 0.4994, 0.3334, 0.055], ["Ga", 0.667, 0.6667, 0.0555], ["Ga", 0.8341, 0.0008, 0.0564], ["Ga", 0.6658, 0.1675, 0.0552], ["Ga", 0.8331, 0.5007, 0.0555], ["Ga", 0.0007, 0.8332, 0.055], ["Ga", 0.0007, 0.3342, 0.056], ["N", 0.0, 0.5, 0.0695], ["N", 0.1667, 0.8333, 0.0695], ["N", 0.0, 0.0, 0.0695], ["N", 0.1667, 0.3333, 0.0695], ["N", 0.3333, 0.6667, 0.0695], ["N", 0.3333, 0.1667, 0.0695], ["N", 0.5, 0.5, 0.0695], ["N", 0.6667, 0.8333, 0.0695], ["N", 0.5, 0.0, 0.0695], ["N", 0.6667, 0.3333, 0.0695], ["N", 0.8333, 0.6667, 0.0695], ["N", 0.8333, 0.1667, 0.0695], ["Ga", 0.0, 0.5, 0.1115], ["Ga", 0.1667, 0.8333, 0.1115], ["Ga", 0.0, 0.0, 0.1115], ["Ga", 0.1667, 0.3333, 0.1115], ["Ga", 0.3333, 0.6667, 0.1115], ["Ga", 0.3333, 0.1667, 0.1115], ["Ga", 0.5, 0.5, 0.1115], ["Ga", 0.6667, 0.8333, 0.1115], ["Ga", 0.5, 0.0, 0.1115], ["Ga", 0.6667, 0.3333, 0.1115], ["Ga", 0.8333, 0.6667, 0.1115], ["Ga", 0.8333, 0.1667, 0.1115], ["N", 0.1667, 0.6667, 0.1252], ["N", 0.3333, 1.0, 0.1252], ["N", 0.1667, 0.1667, 0.1252], ["N", 0.3333, 0.5, 0.1252], ["N", 0.5, 0.8333, 0.1252], ["N", 0.5, 0.3333, 0.1252], ["N", 0.6667, 0.6667, 0.1252], ["N", 0.8333, 1.0, 0.1252], ["N", 0.6667, 0.1667, 0.1252], ["N", 0.8333, 0.5, 0.1252], ["N", 0.0, 0.8333, 0.1252], ["N", 1.0, 0.3333, 0.1252], ["Ga", 0.1667, 0.6667, 0.1672], ["Ga", 0.3333, 1.0, 0.1672], ["Ga", 0.1667, 0.1667, 0.1672], ["Ga", 0.3333, 0.5, 0.1672], ["Ga", 0.5, 0.8333, 0.1672], ["Ga", 0.5, 0.3333, 0.1672], ["Ga", 0.6667, 0.6667, 0.1672], ["Ga", 0.8333, 1.0, 0.1672], ["Ga", 0.6667, 0.1667, 0.1672], ["Ga", 0.8333, 0.5, 0.1672], ["Ga", 0.0, 0.8333, 0.1672], ["Ga", 1.0, 0.3333, 0.1672], ["N", 0.0, 0.5, 0.181], ["N", 0.1667, 0.8333, 0.181], ["N", 0.0, 0.0, 0.181], ["N", 0.1667, 0.3333, 0.181], ["N", 0.3333, 0.6667, 0.181], ["N", 0.3333, 0.1667, 0.181], ["N", 0.5, 0.5, 0.181], ["N", 0.6667, 0.8333, 0.181], ["N", 0.5, 0.0, 0.181], ["N", 0.6667, 0.3333, 0.181], ["N", 0.8333, 0.6667, 0.181], ["N", 0.8333, 0.1667, 0.181], ["Ga", 0.0, 0.5, 0.223], ["Ga", 0.1667, 0.8333, 0.223], ["Ga", 0.0, 0.0, 0.223], ["Ga", 0.1667, 0.3333, 0.223], ["Ga", 0.3333, 0.6667, 0.223], ["Ga", 0.3333, 0.1667, 0.223], ["Ga", 0.5, 0.5, 0.223], ["Ga", 0.6667, 0.8333, 0.223], ["Ga", 0.5, 0.0, 0.223], ["Ga", 0.6667, 0.3333, 0.223], ["Ga", 0.8333, 0.6667, 0.223], ["Ga", 0.8333, 0.1667, 0.223], ["N", 0.1667, 0.6667, 0.2367], ["N", 0.3333, 1.0, 0.2367], ["N", 0.1667, 0.1667, 0.2367], ["N", 0.3333, 0.5, 0.2367], ["N", 0.5, 0.8333, 0.2367], ["N", 0.5, 0.3333, 0.2367], ["N", 0.6667, 0.6667, 0.2367], ["N", 0.8333, 1.0, 0.2367], ["N", 0.6667, 0.1667, 0.2367], ["N", 0.8333, 0.5, 0.2367], ["N", 0.0, 0.8333, 0.2367], ["N", 1.0, 0.3333, 0.2367], ["H", 0.3333, 1.0, 0.2586], ["H", 0.1667, 0.1667, 0.2586], ["H", 0.3333, 0.5, 0.2586], ["H", 0.5, 0.8333, 0.2586], ["H", 0.6667, 0.6667, 0.2586], ["H", 0.6667, 0.1667, 0.2586], ["H", 0.8333, 0.5, 0.2586], ["H", 0.0, 0.8333, 0.2586], ["H", 1.0, 0.3333, 0.2586], ["Ti", 0.0895, 0.8297, 0.8765], ["Ti", 0.9983, 0.1188, 0.66], ["Er", 0.8846, 0.7302, 0.7567], ["O", 0.1902, 0.3488, 0.9609], ["O", 0.2064, 0.6008, 0.9129], ["Er", 0.3341, 0.31, 0.6728], ["Ti", 0.2022, 0.4097, 0.7801], ["O", 0.0413, 0.639, 0.8698], ["Er", 0.8449, 0.5367, 0.6733], ["O", 0.8734, 0.7194, 0.8576], ["O", 0.1623, 0.4061, 0.6873], ["O", 0.2496, 0.8012, 0.7692], ["O", 0.6634, 0.4467, 0.7021], ["O", 0.5858, 0.5947, 0.8529], ["Ti", 0.9353, 0.4418, 0.7671], ["O", 0.0182, 0.5299, 0.9621], ["O", 0.1107, 0.1174, 0.6912], ["O", 0.8301, 0.7225, 0.6973], ["O", 0.5056, 0.1476, 0.8914], ["O", 0.8525, 0.9658, 0.6848], ["O", 0.8191, 0.6797, 0.9588], ["Ti", 0.9258, 0.8825, 0.8239], ["O", 0.8029, 0.4445, 0.7917], ["O", 0.4994, 0.8075, 0.8364], ["O", 0.4674, 0.9711, 0.6401], ["O", 0.3291, 0.6017, 0.7918], ["O", 0.2268, 0.6008, 0.8425], ["O", 0.6791, 0.0587, 0.8581], ["O", 0.6815, 0.3629, 0.8459], ["O", 0.4673, 0.462, 0.6434], ["O", 0.2596, 0.342, 0.7499], ["Ti", 0.3467, 0.9833, 0.7854], ["Ti", 0.1549, 0.5536, 0.6665], ["O", 0.3376, 0.1458, 0.6444], ["Ti", 0.7366, 0.2105, 0.6648], ["O", 0.4987, 0.0572, 0.7646], ["Ti", 0.1656, 0.1899, 0.9427], ["Ti", 0.2672, 0.4909, 0.7187], ["O", 0.6862, 0.697, 0.9112], ["Er", 0.895, 0.1381, 0.8766], ["O", 0.0271, 0.0479, 0.8043], ["Ti", 0.6929, 0.0237, 0.9452], ["O", 0.3165, 0.6665, 0.6441], ["O", 0.853, 0.1589, 0.6436], ["O", 0.1649, 0.8399, 0.64], ["Er", 0.6402, 0.232, 0.7948], ["O", 0.6687, 0.6331, 0.7474], ["Er", 0.8832, 0.5565, 0.8312], ["O", 0.3228, 0.6514, 0.9624], ["O", 0.9815, 0.362, 0.8736], ["O", 0.7728, 0.007, 0.9135], ["Er", 0.4445, 0.9784, 0.8549], ["O", 0.9579, 0.5873, 0.7446], ["O", 0.9701, 0.975, 0.6384], ["Er", 0.3485, 0.5126, 0.9298], ["Er", 0.178, 0.7359, 0.7246], ["Er", 0.3938, 0.5614, 0.8345], ["O", 0.4225, 0.4695, 0.7088], ["Er", 0.881, 0.0782, 0.778], ["O", 0.6969, 0.3285, 0.643], ["Ti", 0.1735, 0.6606, 0.9465], ["O", 0.1086, 0.948, 0.8468], ["O", 0.5136, 0.5227, 0.9587], ["O", 0.7871, 0.273, 0.7541], ["O", 0.0224, 0.8698, 0.9074], ["O", 0.3228, 0.8943, 0.6907], ["Er", 0.4877, 0.8312, 0.674], ["Ti", 0.2309, 0.6906, 0.8029], ["Ti", 0.6659, 0.521, 0.9399], ["O", 0.1503, 0.2674, 0.6414], ["O", 0.611, 0.0822, 0.6892], ["Ti", 0.2309, 0.2804, 0.8818], ["O", 0.0497, 0.5643, 0.8017], ["Ti", 0.3658, 0.2431, 0.7479], ["O", 0.269, 0.0952, 0.775], ["O", 0.0671, 0.1643, 0.9096], ["O", 0.1541, 0.5088, 0.7468], ["Ti", 0.6763, 0.9377, 0.8298], ["O", 0.8246, 0.1721, 0.9626], ["O", 0.6663, 0.3863, 0.9609], ["O", 0.0992, 0.1932, 0.8551], ["O", 0.6386, 0.4427, 0.9039], ["O", 0.6052, 0.7249, 0.6887], ["O", 0.322, 0.6634, 0.7031], ["O", 0.9063, 0.9545, 0.744], ["O", 0.0138, 0.306, 0.7839], ["Ti", 0.9827, 0.9482, 0.7108], ["O", 0.0145, 0.0323, 0.9623], ["Ti", 0.7237, 0.7223, 0.8724], ["O", 0.323, 0.3058, 0.9191], ["Er", 0.8632, 0.8714, 0.9331], ["O", 0.7707, 0.8748, 0.8037], ["O", 0.7127, 0.0769, 0.8024], ["Ti", 0.6228, 0.5856, 0.7118], ["O", 0.5373, 0.3144, 0.761], ["O", 0.5168, 0.013, 0.9564], ["O", 0.3743, 0.2737, 0.8619], ["O", 0.0707, 0.8611, 0.7256], ["O", 0.0118, 0.4854, 0.6408], ["Er", 0.2389, 0.1537, 0.8226], ["Ti", 0.3156, 0.972, 0.6576], ["O", 0.8076, 0.6712, 0.6423], ["Ti", 0.7615, 0.7941, 0.6651], ["O", 0.925, 0.7431, 0.8027], ["Er", 0.3641, 0.03, 0.9283], ["O", 0.808, 0.9117, 0.857], ["O", 0.2891, 0.4684, 0.8812], ["O", 0.2078, 0.837, 0.9581], ["O", 0.2756, 0.8971, 0.8895], ["O", 0.8226, 0.335, 0.6918], ["O", 0.2851, 0.3632, 0.8096], ["O", 0.0621, 0.6176, 0.6874], ["O", 0.2977, 0.1351, 0.9594], ["O", 0.6904, 0.8744, 0.9628], ["Er", 0.6256, 0.2451, 0.7222], ["O", 0.2912, 0.8585, 0.821], ["Ti", 0.1266, 0.5315, 0.8752], ["Ti", 0.5592, 0.3175, 0.8745], ["O", 0.3941, 0.1983, 0.7129], ["O", 0.4373, 0.1144, 0.8195], ["O", 0.6518, 0.8369, 0.6407]]}, "definitions": "The barrier for holes is the channel's valence edge less the insulator's, and that for electrons is the insulator's conduction edge less the channel's. By our own rule, the glass's valence edge passes over one filled level for every 20 anions, which in oxides usually puts it 0.2 to 0.7 eV under the highest, and with nitrogen can put it further. Its conduction edge passes over up to as many empty levels that are spread over fewer than ten atoms.", "notes_on_the_results": {"known_limit": "Against 12 measured cases on GaN and SiC, ten of this method's conduction edges were within about 0.8 eV, as often high as low. MgO's was about 3 eV too low, and that of an oxide of Al and Ti 1.5 eV too high. So a change in the barrier for electrons between insulators was no better than predicting none. Where our DFT code holds a lanthanide's 4f shell in the core, it uses pslibrary's PAW files with an added f projector. That projector was set by agreement with VASP, so a repeat in VASP isn't wholly independent. "}, "run_times": ["r²SCAN and HSE06 on the channel's crystal in our DFT code (4 atoms): 11 s on 16 vCPUs (Intel Xeon).", "melt, quench and vibrations of the glass with PET-MAD, 6 runs (98 atoms): 1,805 to 2,262 s each on 4 vCPUs (AMD EPYC).", "r²SCAN relaxation of the glass in our DFT code, 6 runs (98 atoms): 134 to 390 s each on 16 vCPUs (AMD EPYC).", "levels of the glass in our DFT code, once with HSE06 and twice with dielectric-dependent PBE0, 6 runs (98 atoms): 237 to 1,114 s each on 16 vCPUs (AMD EPYC, Intel Xeon).", "melt and quench of the insulator on the channel with PET-MAD, 10 runs (289 atoms): 1,018 to 2,048 s each on 16 vCPUs (AMD EPYC).", "r²SCAN relaxation of the stack in our DFT code, 10 runs (379 atoms): 440 to 1,015 s each on 16 vCPUs (AMD EPYC, Intel Xeon)."]}